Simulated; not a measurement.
{"formula": "Cr4SnSe8", "space_group": "R-3m", "property": "magnetic ground state among collinear orders", "method": {"name": "r²SCAN", "program": "dft", "known_error": "On metals of V to Ni other than oxides and halides in our tests, it told rightly whether a magnet has a net moment or is an antiferromagnet in 82 of 96, made strong magnets' net moments 14% too large on average, and gave moments to 13 of 22 that have no magnetic order. Its competing phases and elements may have used any of our builds. Put on one zero, their energies agreed within 0.13 meV per atom in nine of ten, but about one magnetic run in fifty ended in another state."}, "notes": ["The moments are spins alone, and a site's is that within a sphere whose radius is about 0.4 of its atom's shortest bond.", "A label such as Cr1 counts that element's sites, in the structure's order.", "The values with spin–orbit coupling rest on a further run, with no atom moved and the spins started along c. All the others leave it out.", "Plain r²SCAN's moments in the antiferromagnetic metals that we tested were about right where the measured ones are large, but 1 to 2 μB too high where those are about 2 μB or less. Plain r²SCAN also gives moments, small or large, to many metals that have no magnetic order.", "Without a U, r²SCAN can turn an insulating sulfide or selenide with moments into a metal, as r²SCAN did GaV₄S₈ in our tests, though most such metals had no gap in HSE06 either."], "caution": "Some of these results are doubtful; see the notes after them.", "structure": {"cell": {"a": 7.252, "c": 19.818}, "sites": [["Cr", "3a", 0, 0, 0], ["Cr", "9e", 0.5, 0, 0], ["Sn", "3b", 0, 0, 0.5], ["Se", "6c", 0, 0, 0.2606], ["Se", "18h", 0.166, 0.834, 0.5949]], "relaxed_in": "r²SCAN", "starting_structure": "a calculated one from the Alexandria database"}, "values": {"magnetic_order": "antiferromagnetic", "kind_of_order_is_decided_in_this_method": false, "net_moment_μB_per_formula_unit": 0.0, "site_moments_μB": {"Cr1": [3.1, -3.1], "Cr2": [2.85, -2.85], "Se1": [0.22, -0.22], "Se2": [0.15, -0.15]}, "with_spin_orbit": {"sizes_of_spin_moments_μB": {"Cr": {"from": 2.85, "to": 3.11}, "Se": 0.16}}, "without_it_on_the_same_k_points": {"sizes_of_spin_moments_μB": {"Cr": {"from": 2.85, "to": 3.11}, "Se": 0.16}}, "list_of_orders": [{"order": "parallel spins", "energy_meV_per_magnetic_atom": 0}, {"order": "the ground state's order (spins opposed in none of the Cr1–Cr2 pairs at 3.61 Å, none of the Cr2–Cr2 pairs at 3.61 Å and all of the Cr1–Cr2 pairs at 7.09 Å)", "energy_meV_per_magnetic_atom": 4.5}, {"order": "spins opposed in all of the Cr1–Cr2 pairs at 3.61 Å, none of the Cr2–Cr2 pairs at 3.61 Å and all of the Cr1–Cr2 pairs at 7.09 Å", "energy_meV_per_magnetic_atom": 13.4}]}, "ground_state": {"method": "r²SCAN", "program": "dft", "energy_above_hull_meV_per_atom": 63}, "notes_on_the_results": {"notes": ["By their coarse meshes of k-points, the list's energies can be several meV off.", "The magnetic order is undecided, since the lowest states are too close to rank with confidence. One of them has a net moment of 10.4 μB per formula unit, and the values are for another. Spins are parallel out to 6.28 Å, and opposed in all of the Cr1–Cr2 pairs at 6.93 Å and in all of the Cr2–Cr2 pairs at 6.93 Å. The spins form alternating (001) layers, 6.6 Å apart.", "This is the lowest state found from 11 collinear starts. The list's distances and energies, per Cr, are from rougher runs with fewer k-points, on the structure relaxed from parallel spins. With the two compared states relaxed and with the full k-points, this state lies 2.6 meV per Cr below parallel spins. The list leaves out further states, from +34 up."]}}